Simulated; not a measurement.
{"formula": "Hf2AlBi3", "space_group": "P-4m2", "property": "plasma frequency and Fermi velocity", "method": {"name": "r²SCAN", "program": "The DFT code and BoltzTraP2 26.3.1", "known_error": "In our tests on 28 metals, its plasma frequencies missed the measured ones by 13% in the median and were mostly too high, most of all in the magnets Fe and FeSn, at 1.7 and 2.6 times the measured."}, "notes": ["BoltzTraP2 interpolated the bands from 147 irreducible k-points. The sums over the Fermi surface are at 300 K, without spin–orbit coupling. The plasma frequency is Drude's, unscreened. All electrons are taken to have one mean free path λ, which isn't calculated. Correlations that make electrons heavier are left out."], "values": {"plasma_frequency_eV": 3.68, "rms_fermi_velocity_1e5_m_per_s": 5.58, "resistivity_times_mean_free_path_1e-16_ohm_m2": 22.1, "lowest_plasma_frequency_eV": 2.11, "highest_plasma_frequency_eV": 4.26, "resistivity_times_mean_free_path_along_best_axis_1e-16_ohm_m2": 16.6, "resistivity_times_mean_free_path_along_worst_axis_1e-16_ohm_m2": 66.2}, "structure": {"cell": {"a": 4.041, "c": 8.866}, "sites": [["Hf", "2g", 0, 0.5, 0.2595], ["Al", "1a", 0, 0, 0], ["Bi", "1b", 0.5, 0.5, 0], ["Bi", "2g", 0, 0.5, 0.6196]], "relaxed_in": "r²SCAN", "starting_structure": "a calculated one from the Alexandria database"}, "ground_state": {"method": "r²SCAN", "program": "dft", "energy_above_hull_meV_per_atom": 77, "magnetic_order": "none"}, "notes_on_the_results": {"notes": ["The plasma frequency is 4.26 eV in the ab plane and 2.11 along c, with a root mean square of 3.68. On their own k-mesh, these sums have 0.40 states per eV and atom at the Fermi level.", "The resistivity times λ is 16.6 × 10⁻¹⁶ Ω m² in the ab plane and 66.2 along c, with a harmonic mean of 22.1."]}, "run_times": {"this_property": ["r²SCAN single point with band energies, 2 runs (6 atoms, 294 k-points): 24 s (bands at 60 k-points) and 28 s (bands at 147 k-points) on 4 vCPUs (Intel Xeon).", "r²SCAN single point with band energies (6 atoms, 294 k-points, bands at 320 k-points): 24 s on 16 vCPUs (Intel Xeon).", "BoltzTraP2, band interpolation and Boltzmann transport, 2 runs (6 atoms, 3 bands): 5 s (60 irreducible k-points) and 5 s (147 irreducible k-points) on 4 vCPUs (AMD EPYC).", "Together these used 11 vCPU-minutes."]}}